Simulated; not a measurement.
{"formula": "EuCu2Si2", "space_group": "I4/mmm", "property": "altermagnetism and spin splitting", "method": {"name": "r²SCAN", "program": "dft", "known_error": "Its classing of a given order agreed with a second analysis for all 137 antiferromagnets in our tests, so it is as sure as the calculated order and structure."}, "notes": ["The remaining notes are on the crystal's structure and ground state.", "r²SCAN puts Eu's filled 4f levels too high, which narrows the gap of a compound of divalent Eu or closes it, and its volume can be 5% too small. It also binds trivalent Eu too weakly, by about 0.6 eV for each Eu atom beyond its usual error, in our test against measurement.", "r²SCAN can choose the wrong magnetic order in a metal."], "values": {"is_altermagnet": false, "largest_spin_moment_within_a_sphere_μB": 6.66}, "structure": {"cell": {"a": 4.083, "c": 9.853}, "sites": [["Eu", "2a", 0, 0, 0], ["Cu", "4d", 0, 0.5, 0.25], ["Si", "4e", 0, 0, 0.3782]], "relaxed_in": "r²SCAN", "starting_structure": "a calculated one from the Materials Project"}, "ground_state": {"method": "r²SCAN", "program": "dft", "energy_above_hull_meV_per_atom": 0, "magnetic_order": "antiferromagnetic"}, "notes_on_the_results": {"notes": ["In the calculated order, spins are opposed in all of the Eu–Eu pairs at 4.08 Å and in half at 5.71 Å. The real crystal's pattern can be another.", "It isn't an altermagnet, since a translation takes one spin's atoms to the other's, which makes the two spins' bands the same at every k-point. None of the orders that were searched is one."]}}